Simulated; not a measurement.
{"formula": "Al4SbAs3", "space_group": "P-43m", "property": "second-order optical susceptibility", "method": {"name": "r²SCAN perturbation theory to third order, for the electrons at low frequency with the ions held, on the structure from r²SCAN+rVV10", "program": "The DFT code, with our own scripts for the figures over directions", "known_error": "In our tests on CdTe, ZnGeP₂, GaAs and ZnO, whose gaps in r²SCAN are under 1.5 eV, the largest entries were 1.2, 1.2, 1.35 and 3.2 times those measured with infrared light (ZnO's by Zu et al., arXiv:2304.14532), and a smaller entry was far rougher."}, "notes": ["The response has local fields but no excitons, and keeps r²SCAN's own gap, which is about 1.1 eV on its k-mesh, though a mesh can miss the band edges.", "d is half of χ⁽²⁾, in Voigt's notation with x, y and z along a, b and c. Symmetry, and Kleinman's at low frequency, gives the entries that aren't listed, and all change sign in the inverted crystal.", "A powder's d is Kurtz and Perry's root mean square over orientations, which ignores phase matching. The largest d is a size, without its sign.", "A direction in square brackets is a lattice vector's.", "The values leave out spin–orbit coupling.", "The remaining notes are on the crystal's structure and ground state.", "Without spin–orbit coupling, a narrow gap in r²SCAN+rVV10 of a compound of Sb, Te, Hg or Tl can be too wide as well as too narrow.", "With spin–orbit coupling a gap in r²SCAN+rVV10 is usually too narrow, so it needn't be nearer the real one than the gap without."], "structure": {"cell": {"a": 5.79}, "sites": [["Al", "4e", 0.2591, 0.2591, 0.2591], ["Sb", "1a", 0, 0, 0], ["As", "3c", 0, 0.5, 0.5]], "relaxed_in": "r²SCAN+rVV10", "starting_structure": "an ordered model of a disordered alloy, made by putting other elements into a structure from the Materials Project or the Crystallography Open Database and relaxing it with the learned potential PET-OMat"}, "values": {"powder_d_pm_per_V": 26.5, "largest_d_with_pump_and_harmonic_polarised_alike_pm_per_V": 36.2, "light_polarised_for_that_d": "along [111]", "d_pm_per_V": {"d14": -31.4}, "refractive_index": 2.969, "miller_ratio_pm_per_V": 0.056}, "ground_state": {"method": "r²SCAN+rVV10", "program": "dft", "energy_above_hull_meV_per_atom": 30, "magnetic_order": "none"}, "notes_on_the_results": {"notes": ["Miller's ratio is the powder's d over the cube of the mean linear susceptibility. The run bounds its own numerical error at 0.01 pm/V in an entry of d."]}, "run_times": {"this_property": ["r²SCAN DFPT Raman tensors and χ⁽²⁾ with their ground state (8 atoms, 4×4×4 k-mesh, 8×8×8 k-mesh for the density and further k-points of its own for the field's response): 1.7 min on 16 vCPUs (AMD EPYC)."]}}